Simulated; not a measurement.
{"formula": "Er2Rh3Ge5", "space_group": "C2/c", "property": "orbital make-up of the electronic states", "method": {"name": "r²SCAN, with Löwdin's projections of the states", "program": "our DFT code", "known_error": "In our tests on 61 crystals, our DFT code and VASP agreed within 0.05 eV on a centre and 1 point on a share nine times in ten, but another choice of orbitals often changes a share by 10 to 60% of itself, and typically moves a centre by 0.1 eV, or by 0.3 for an early metal's d and 0.7 for a metal's p."}, "notes": ["Our DFT code projects the states on free atoms' orbitals, made orthogonal by Löwdin's method, and our own script averages over energy, so counts and shares are approximate.", "A shell's centre is the mean energy of the middle 80% of its filled states, over all its element's atoms, and its marks are the means around their 10% and 90% points. Its count includes its share of the bonds, so a formally empty shell has one too.", "Energies are from the Fermi level, and states are counted down to −12 eV, or −17 for Er 5d, Ge 4s and Ge 4p. A shell may have gaps between its marks, so its centre is a mean and needn't be a level. Weight in a distant band can pull a mark far out, and the centre too.", "Densities of states are of both spins, and are converged to about 5%, except beside narrow peaks and in dips. Those at the Fermi level are averaged over about 0.1 eV, so beside a steep edge they take in its tail.", "The rest of the states lies in shells that aren't named, such as most elements' outer s, or in no orbital, as between the atoms. Most metals' empty p shells aren't projected on, so their neighbours' counts and shares take in part of that weight.", "The d shell of Er is wide enough to take in part of the neighbours' states, so its weight in the filled states and at the Fermi level can be too high.", "The remaining notes are on the crystal's structure and ground state.", "Er is calculated as trivalent, with its 4f electrons held in the core, so their moment and levels are left out. Its PAW file is pslibrary's, regenerated with an added f projector that was set by agreement with VASP."], "values": {"filled_shells": {"Er 5d": {"electrons_per_atom": 2.1, "centre_eV": -3.06, "lower_mark_eV": -8.8, "upper_mark_eV": -0.5}, "Rh 4d": {"electrons_per_atom": 8.4, "centre_eV": -3.29, "lower_mark_eV": -5.4, "upper_mark_eV": -1.4}, "Ge 4s": {"electrons_per_atom": 1.3, "centre_eV": -9.37, "lower_mark_eV": -11.9, "upper_mark_eV": -4.4}, "Ge 4p": {"electrons_per_atom": 2.7, "centre_eV": -3.92, "lower_mark_eV": -7.8, "upper_mark_eV": -1.0}}, "states_at_the_fermi_level_per_eV_per_atom": 0.44, "mean_states_per_eV_per_atom_in_ranges_from_the_fermi_level": {"−1.5 to 0 eV": 0.42, "−0.3 to 0 eV": 0.41, "0 to 0.3 eV": 0.42, "0 to 1.5 eV": 0.34}, "shares_at_the_fermi_level_percent": {"Rh 4d": 43, "Ge 4p": 28, "Er 5d": 20, "Ge 4s": 5, "the rest": 4}, "states_at_the_fermi_level_per_eV_per_atom_of_its_element": {"Er 5d": 0.43, "Rh 4d": 0.63, "Ge 4s": 0.043, "Ge 4p": 0.24}}, "structure": {"cell": {"a": 11.292, "b": 12.035, "c": 5.828, "beta": 118.22}, "sites": [["Er", "8f", 0.2296, 0.1384, 0.2329], ["Rh", "4e", 0, 0.5021, 0.25], ["Rh", "8f", 0.0996, 0.1424, 0.6224], ["Ge", "4e", 0, 0.011, 0.25], ["Ge", "4e", 0, 0.2778, 0.25], ["Ge", "4e", 0, 0.7091, 0.25], ["Ge", "8f", 0.1684, 0.4042, 0.1679]], "relaxed_in": "r²SCAN", "starting_structure": "a calculated one from the Materials Project"}, "ground_state": {"method": "r²SCAN", "program": "our DFT code", "energy_above_hull_meV_per_atom": 9, "magnetic_order_without_4f_moments": "none"}, "notes_on_the_results": {"notes": ["Within 1.5 eV of the Fermi level the density of states, per eV and atom and averaged over about 0.1 eV, is highest (0.57) at −1.15 eV. Within 1.5 eV of the Fermi level it is lowest (0.22) at +0.50 eV."]}, "run_times": {"this_property": ["Our DFT code, r²SCAN single point with density of states (20 atoms, 175 k-points, 1,053-point k-mesh for the density of states): 2.1 min on 16 vCPUs (AMD EPYC)."]}}